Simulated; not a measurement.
{"formula": "Sr3GeSe4", "space_group": "Pmn2_1", "property": "infrared spectrum", "method": {"name": "r²SCAN+rVV10, from the harmonic vibrations at Γ and the Born charges, with the response to a field in r²SCAN", "program": "dft", "known_error": "In our tests of r²SCAN on 200 measured infrared and Raman lines of 41 crystals, half of the frequencies were within 1.6% and nine in ten within 7%, soft ones worst, but no intensity was compared with a measurement."}, "notes": ["By symmetry, the optical modes are 10A2, seen in Raman spectra alone; and 13A1 + 9B1 + 13B2, seen in both Raman and infrared spectra.", "Only a few kinds of bond are examined in naming a mode's motion, so it may also stretch others.", "The lines are at their harmonic, transverse frequencies. Stability away from Γ wasn't calculated. Intensities are areas, averaged over directions and for a mole of the formula as it's written. A relative one has the largest as 100, and is null where symmetry forbids the line. Brackets give the direction of the field that is absorbed. Only the main shares of the kinetic energy are given.", "The remaining notes are on the crystal's structure and ground state.", "The gap in r²SCAN+rVV10 is typically 20 to 30% too narrow, by our tests."], "values": {"infrared_active_lines": 35, "strongest_line_cm-1": 29, "its_intensity_km_per_mol": 274, "total_intensity_km_per_mol": 1744, "highest_polar_longitudinal_frequency_cm-1": 217, "lines": [{"frequency_cm-1": 29, "symmetry": "B1 (∥ a)", "relative_intensity": 100, "raman_active": true, "kinetic_energy": "Ge 61%, Se 31%", "motion": "stretches Ge–Se antisymmetrically"}, {"frequency_cm-1": 33, "symmetry": "A2", "relative_intensity": null, "raman_active": true, "kinetic_energy": "Ge 64%, Se 31%", "motion": "stretches Ge–Se antisymmetrically"}, {"frequency_cm-1": 42, "symmetry": "A2", "relative_intensity": null, "raman_active": true, "kinetic_energy": "Se 51%, Sr 48%"}, {"frequency_cm-1": 46, "symmetry": "A1 (∥ c)", "relative_intensity": 0, "raman_active": true, "kinetic_energy": "Se 51%, Sr 30%, Ge 19%"}, {"frequency_cm-1": 46, "symmetry": "B2 (∥ b)", "relative_intensity": 0, "raman_active": true, "kinetic_energy": "Se 51%, Sr 31%, Ge 18%"}, {"frequency_cm-1": 47, "symmetry": "B1 (∥ a)", "relative_intensity": 22, "raman_active": true, "kinetic_energy": "Sr 47%, Se 44%"}, {"frequency_cm-1": 60, "symmetry": "A1 (∥ c)", "relative_intensity": 2, "raman_active": true, "kinetic_energy": "Se 51%, Sr 30%, Ge 19%", "motion": "bends GeSe₄ groups"}, {"frequency_cm-1": 60, "symmetry": "B2 (∥ b)", "relative_intensity": 2, "raman_active": true, "kinetic_energy": "Se 52%, Sr 28%, Ge 20%", "motion": "bends GeSe₄ groups"}, {"frequency_cm-1": 63, "symmetry": "A1 (∥ c)", "relative_intensity": 0, "raman_active": true, "kinetic_energy": "Se 51%, Sr 39%"}, {"frequency_cm-1": 63, "symmetry": "B2 (∥ b)", "relative_intensity": 0, "raman_active": true, "kinetic_energy": "Se 50%, Sr 40%"}, {"frequency_cm-1": 63, "symmetry": "A2", "relative_intensity": null, "raman_active": true, "kinetic_energy": "Sr 53%, Se 46%"}, {"frequency_cm-1": 70, "symmetry": "A2", "relative_intensity": null, "raman_active": true, "kinetic_energy": "Se 54%, Sr 31%, Ge 15%"}, {"frequency_cm-1": 82, "symmetry": "A1 (∥ c)", "relative_intensity": 8, "raman_active": true, "kinetic_energy": "Se 46%, Sr 41%"}, {"frequency_cm-1": 83, "symmetry": "B2 (∥ b)", "relative_intensity": 8, "raman_active": true, "kinetic_energy": "Se 46%, Sr 40%"}, {"frequency_cm-1": 88, "symmetry": "B1 (∥ a)", "relative_intensity": 2, "raman_active": true, "kinetic_energy": "Sr 52%, Se 47%"}, {"frequency_cm-1": 91, "symmetry": "A2", "relative_intensity": null, "raman_active": true, "kinetic_energy": "Sr 56%, Se 43%"}, {"frequency_cm-1": 99, "symmetry": "A1 (∥ c)", "relative_intensity": 3, "raman_active": true, "kinetic_energy": "Sr 49%, Se 48%"}, {"frequency_cm-1": 100, "symmetry": "B2 (∥ b)", "relative_intensity": 0, "raman_active": true, "kinetic_energy": "Sr 53%, Se 42%"}, {"frequency_cm-1": 102, "symmetry": "B1 (∥ a)", "relative_intensity": 0, "raman_active": true, "kinetic_energy": "Sr 50%, Se 40%"}, {"frequency_cm-1": 108, "symmetry": "B2 (∥ b)", "relative_intensity": 1, "raman_active": true, "kinetic_energy": "Se 62%, Sr 38%", "motion": "stretches Ge–Se"}, {"frequency_cm-1": 109, "symmetry": "A1 (∥ c)", "relative_intensity": 0, "raman_active": true, "kinetic_energy": "Se 89%", "motion": "stretches Ge–Se"}, {"frequency_cm-1": 123, "symmetry": "A1 (∥ c)", "relative_intensity": 5, "raman_active": true, "kinetic_energy": "Sr 91%"}, {"frequency_cm-1": 125, "symmetry": "A2", "relative_intensity": null, "raman_active": true, "kinetic_energy": "Sr 60%, Se 39%"}, {"frequency_cm-1": 128, "symmetry": "B1 (∥ a)", "relative_intensity": 73, "raman_active": true, "kinetic_energy": "Sr 73%, Se 21%"}, {"frequency_cm-1": 139, "symmetry": "B1 (∥ a)", "relative_intensity": 0, "raman_active": true, "kinetic_energy": "Se 96%"}, {"frequency_cm-1": 150, "symmetry": "B2 (∥ b)", "relative_intensity": 68, "raman_active": true, "kinetic_energy": "Se 55%, Sr 44%"}, {"frequency_cm-1": 151, "symmetry": "A1 (∥ c)", "relative_intensity": 73, "raman_active": true, "kinetic_energy": "Se 54%, Sr 45%"}, {"frequency_cm-1": 151, "symmetry": "A2", "relative_intensity": null, "raman_active": true, "kinetic_energy": "Se 55%, Sr 45%"}, {"frequency_cm-1": 152, "symmetry": "B1 (∥ a)", "relative_intensity": 2, "raman_active": true, "kinetic_energy": "Se 56%, Sr 44%"}, {"frequency_cm-1": 153, "symmetry": "A1 (∥ c)", "relative_intensity": 26, "raman_active": true, "kinetic_energy": "Se 55%, Sr 45%"}, {"frequency_cm-1": 153, "symmetry": "B2 (∥ b)", "relative_intensity": 22, "raman_active": true, "kinetic_energy": "Se 55%, Sr 45%"}, {"frequency_cm-1": 156, "symmetry": "B2 (∥ b)", "relative_intensity": 1, "raman_active": true, "kinetic_energy": "Sr 58%, Se 42%"}, {"frequency_cm-1": 157, "symmetry": "A2", "relative_intensity": null, "raman_active": true, "kinetic_energy": "Se 56%, Sr 43%"}, {"frequency_cm-1": 158, "symmetry": "B2 (∥ b)", "relative_intensity": 0, "raman_active": true, "kinetic_energy": "Se 56%, Sr 43%"}, {"frequency_cm-1": 158, "symmetry": "A1 (∥ c)", "relative_intensity": 0, "raman_active": true, "kinetic_energy": "Se 59%, Sr 40%"}, {"frequency_cm-1": 159, "symmetry": "B1 (∥ a)", "relative_intensity": 5, "raman_active": true, "kinetic_energy": "Se 57%, Sr 43%"}, {"frequency_cm-1": 162, "symmetry": "B2 (∥ b)", "relative_intensity": 5, "raman_active": true, "kinetic_energy": "Se 62%, Sr 37%"}, {"frequency_cm-1": 162, "symmetry": "A1 (∥ c)", "relative_intensity": 4, "raman_active": true, "kinetic_energy": "Se 61%, Sr 38%"}, {"frequency_cm-1": 163, "symmetry": "A2", "relative_intensity": null, "raman_active": true, "kinetic_energy": "Se 58%, Sr 42%"}, {"frequency_cm-1": 167, "symmetry": "B1 (∥ a)", "relative_intensity": 49, "raman_active": true, "kinetic_energy": "Se 58%, Sr 40%"}, {"frequency_cm-1": 168, "symmetry": "A2", "relative_intensity": null, "raman_active": true, "kinetic_energy": "Se 69%, Sr 18%", "motion": "bends GeSe₄ groups"}, {"frequency_cm-1": 170, "symmetry": "B2 (∥ b)", "relative_intensity": 56, "raman_active": true, "kinetic_energy": "Ge 58%, Se 40%", "motion": "stretches Ge–Se antisymmetrically"}, {"frequency_cm-1": 171, "symmetry": "A1 (∥ c)", "relative_intensity": 47, "raman_active": true, "kinetic_energy": "Ge 57%, Se 37%", "motion": "stretches Ge–Se antisymmetrically"}, {"frequency_cm-1": 189, "symmetry": "A1 (∥ c)", "relative_intensity": 25, "raman_active": true, "kinetic_energy": "Ge 59%, Se 41%", "motion": "stretches Ge–Se"}, {"frequency_cm-1": 191, "symmetry": "B2 (∥ b)", "relative_intensity": 23, "raman_active": true, "kinetic_energy": "Ge 60%, Se 38%", "motion": "stretches Ge–Se"}]}, "structure": {"cell": {"a": 12.284, "b": 6.188, "c": 6.188}, "sites": [["Sr", "2a", 0, 0.2453, 0], ["Sr", "4b", 0.2499, 0.2488, 0.499], ["Ge", "2a", 0, 0.7816, 0.4642], ["Se", "2a", 0, 0.1922, 0.4971], ["Se", "2a", 0, 0.7484, 0.0538], ["Se", "4b", 0.2456, 0.7493, 0.4976]], "relaxed_in": "r²SCAN+rVV10", "starting_structure": "a calculated one from the Alexandria database"}, "ground_state": {"method": "r²SCAN+rVV10", "program": "dft", "energy_above_hull_meV_per_atom": 49, "magnetic_order": "none"}, "notes_on_the_results": {"notes": ["The Born charges, as means over directions and each element's atoms, are 2.35 for Sr, 2.57 for Ge and −2.40 for Se. A line's dipole needn't follow from the mean Born charges, since their principal values run from 1.58 to 3.46 for Ge and from −3.25 to −1.82 for Se."]}, "run_times": {"this_property": ["r²SCAN+rVV10 finite-difference Γ-point phonons with their ground state (16 atoms, 36 k-points): 4.3 min on 16 vCPUs (Intel Xeon).", "r²SCAN DFPT permittivity and Born charges with their ground state (16 atoms, 36 k-points, 108-point k-mesh for the density and further k-points of its own for the field's response): 3.1 min on 16 vCPUs (Intel Xeon).", "Together these used 2.0 vCPU-hours."]}}